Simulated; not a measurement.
{"formula": "SiPBr", "space_group": "Pmn2_1", "property": "effective masses", "method": {"name": "r²SCAN+rVV10 without spin–orbit coupling or phonons, as the bare bands' conductivity masses, averaged over each edge's carriers at 300 K", "program": "The DFT code and BoltzTraP2 26.3.1", "known_error": "In our tests against HSE06 with spin–orbit coupling, r²SCAN's mean masses were 8% off for the electrons of 12 semiconductors and 13% off for the holes of nine, which were mostly too light."}, "notes": ["The layers lie in the ac plane.", "A carrier's mass is the harmonic mean over directions.", "The distance to the next band is the least at one k-point, among the states within 0.1 eV of the edge.", "The remaining notes are on the crystal's structure and ground state.", "The gap in r²SCAN+rVV10 is typically 20 to 30% too narrow, by our tests."], "values": {"electron_mass_mₑ": 0.36, "electron_masses_by_direction_mₑ": {"along a": 0.13, "along c": 1.3, "along b": 11}, "electron_mass_within_layers_mₑ": 0.24, "electron_density_of_states_mass_mₑ": 1.0, "effective_density_of_conduction_states_at_300_K_per_cm3": 2.6e+19, "conduction_bottom_at": "Γ", "distance_to_the_next_conduction_band_eV": 1.15, "hole_mass_mₑ": 1.3, "hole_masses_by_direction_mₑ": {"along a": 0.76, "along c": 1.3, "along b": 3.5}, "hole_mass_within_layers_mₑ": 0.95, "hole_density_of_states_mass_mₑ": 2.3, "effective_density_of_valence_states_at_300_K_per_cm3": 8.6e+19, "valence_top_at": "Γ", "distance_to_the_next_valence_band_eV": 0.0}, "structure": {"cell": {"a": 3.59, "b": 7.677, "c": 5.268}, "sites": [["Si", "2a", 0, 0.109, 0], ["P", "2a", 0, 0.8669, 0.2403], ["Br", "2a", 0, 0.3599, 0.2118]], "relaxed_in": "r²SCAN+rVV10", "starting_structure": "a calculated one from the Alexandria database"}, "ground_state": {"method": "r²SCAN+rVV10", "program": "dft", "energy_above_hull_meV_per_atom": 13, "magnetic_order": "none"}, "notes_on_the_results": {"notes": ["The remaining notes are on the crystal's structure and ground state.", "The crystal's relaxation began in space group P2_1 with 6 atoms in the primitive cell, and ended within 0.03 Å of the higher symmetry of space group Pmn2_1."]}, "run_times": {"this_property": ["r²SCAN+rVV10 single point with band energies (6 atoms, 60 k-points, bands at 75 k-points): 8 s on 4 vCPUs (Intel Xeon).", "r²SCAN+rVV10 single point with band energies, 5 runs (6 atoms, 60 k-points): from 7 s (bands at 248 k-points) to 9 s (bands at 320 k-points) on 16 vCPUs (Intel Xeon), summing to 39 s.", "BoltzTraP2, band interpolation and Boltzmann transport (6 atoms, 6 bands, 826 irreducible k-points): 37 s on 4 vCPUs (AMD EPYC).", "Together these used 13 vCPU-minutes."]}}